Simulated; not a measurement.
{"formula": "Sr5NbN5", "space_group": "Pbcm", "property": "large polarons", "method": {"name": "r²SCAN, by Fröhlich's model and Feynman's solution of it, from the band masses, the Born charges and the vibrations at Γ", "program": "dft", "known_error": "In our tests on six simple semiconductors and halides, the electrons' coupling lay within 20% of the value that follows from measurements in five (listed by Devreese, arXiv:cond-mat/0004497) and was half of it in CuCl (whose measured phonon we took from memory), and holes, edges of d or f bands and compounds of Pb, Bi or Po weren't tested."}, "notes": ["Masses are in electron masses, at the polar phonons' energy from each band edge, and α is the Fröhlich coupling. The model leaves out short-range forces, which can trap a carrier whatever its α.", "Here k is in the reciprocal vectors of the cell that is given.", "The remaining notes are on the crystal's structure and ground state.", "The gap in r²SCAN is typically 20 to 30% too narrow, by our tests."], "structure": {"cell": {"a": 6.456, "b": 17.898, "c": 7.289}, "sites": [["Sr", "4c", 0.0412, 0.25, 0], ["Sr", "4d", 0.1855, 0.0805, 0.25], ["Sr", "4d", 0.495, 0.735, 0.25], ["Sr", "8e", 0.2913, 0.5753, 0.0065], ["Nb", "4d", 0.2783, 0.4069, 0.25], ["N", "4d", -0.0034, 0.4482, 0.25], ["N", "4d", 0.1423, 0.6761, 0.25], ["N", "4d", 0.4746, 0.489, 0.25], ["N", "8e", 0.352, 0.1539, 0.5317]], "relaxed_in": "r²SCAN", "starting_structure": "a measured one from the Crystallography Open Database"}, "values": {"electron_frohlich_coupling": 1.38, "electron_polaron_binding_meV": 66, "electron_polaron_mass_m_e": 0.53, "hole_frohlich_coupling": null, "hole_polaron_binding_meV": null, "hole_polaron_mass_m_e": null, "mean_longitudinal_polar_phonon_meV": 47}, "ground_state": {"method": "r²SCAN", "program": "dft", "energy_above_hull_meV_per_atom": 0, "magnetic_order": "none"}, "notes_on_the_results": {"notes": ["ε∞ is 5.53 and ε₀ is 16.8, and 1/ε∞ − 1/ε₀, as a mean over directions, is 0.121. The longitudinal polar modes that screen most lie between 24 and 85 meV. One mean stands for them only roughly.", "Electrons, at Γ: the conductivity mass is 0.41, and α uses ⟨√m⟩² = 0.42. Summed over the polar modes, α is 1.38, and with a mean phonon of 47 meV the length √(ħ/2mω) is 13.9 Å. The polaron is bound by 66.0 meV, and its mass is 0.53.", "Holes, at the zone-boundary point k = (0.5, 0, 0): their bands are flat in some direction, so they have no mass, and the model doesn't apply."]}, "run_times": {"this_property": ["r²SCAN DFPT Γ-point phonons, permittivity and Born charges with their ground state (44 atoms, 18 k-points, further k-points of its own for the field's response): 11 min on 16 vCPUs (AMD EPYC).", "r²SCAN single point with band energies, 4 runs (44 atoms, 12 k-points): from 6 s (bands at 8 k-points) to 71 s (bands at 56 k-points) on 16 vCPUs, summing to 2.1 min.", "Together these used 3.4 vCPU-hours."]}}